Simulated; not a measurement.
{"formula": "Na2TiF6", "space_group": "P321", "property": "electronic permittivity and Born charges", "method": {"name": "HSE06 perturbation theory, with the ions held, on the structure from r²SCAN", "program": "dft", "known_error": "In our tests of HSE06 on 19 crystals without moments, the electronic permittivity was typically 2% from the measured one, and at worst 35% too low."}, "notes": ["The indices and the reflectance, at normal incidence, hold well below the gap and above the vibrations, and the polarisability is by Clausius and Mossotti's relation. A single permittivity is a mean over directions, and the single index and the reflectance follow from the mean electronic permittivity. The principal indices are listed lowest first, and the birefringence is their spread.", "Tensors have x along a and y in the plane of a and b, and a Born tensor is that of the atom at its site's listed position, with a row for each direction of the field. An element's sites are numbered in the structure's order.", "The structure's stability wasn't tested in HSE06.", "The remaining notes are on the crystal's structure and ground state.", "The gap of a halide in r²SCAN is typically 25 to 35% too narrow, by our tests."], "structure": {"cell": {"a": 9.163, "c": 5.076}, "sites": [["Na", "3e", 0.3724, 0, 0], ["Na", "3f", 0.708, 0, 0.5], ["Ti", "1a", 0, 0, 0], ["Ti", "2d", "1/3", "2/3", 0.5001], ["F", "6g", 0.0837, 0.1933, 0.7898], ["F", "6g", 0.1407, 0.5904, 0.7108], ["F", "6g", 0.2252, 0.4728, 0.2897]], "relaxed_in": "r²SCAN", "starting_structure": "a calculated one from the Materials Project"}, "values": {"electronic_permittivity": 1.99, "refractive_index": 1.41, "principal_refractive_indices": [1.403, 1.415, 1.415], "birefringence": 0.012, "reflectance_below_the_gap": 0.029, "electronic_polarisability_Å3_per_formula_unit": 7.29, "electronic_permittivity_tensor": [[2.0, 0, 0], [0, 2.0, 0], [0, 0, 1.97]], "born_charges_e": [{"site": "Na1", "mean": 1.14, "tensor": [[1.11, 0, 0], [0, 1.17, 0], [0, -0.08, 1.15]]}, {"site": "Na2", "mean": 1.08, "tensor": [[1.17, 0, 0], [0, 1.1, 0], [0, -0.09, 0.96]]}, {"site": "Ti1", "mean": 4.23, "tensor": [[4.22, 0, 0], [0, 4.22, 0], [0, 0, 4.25]]}, {"site": "Ti2", "mean": 4.2, "tensor": [[4.27, -0.04, 0], [0.04, 4.27, 0], [0, 0, 4.06]]}, {"site": "F1", "mean": -1.07, "tensor": [[-0.67, 0.06, 0.02], [0.06, -1.48, 0.55], [0, 0.58, -1.07]]}, {"site": "F2", "mean": -1.07, "tensor": [[-1.38, -0.29, 0.48], [-0.32, -0.8, 0.27], [0.48, 0.25, -1.03]]}, {"site": "F3", "mean": -1.07, "tensor": [[-0.68, -0.03, -0.08], [-0.05, -1.5, -0.55], [-0.09, -0.56, -1.03]]}]}, "measured": ["Measured: refractive index 1.412 (hexagonal, at 589 nm, along c).", "Measured: refractive index 1.419 (at 589 nm, middle principal value).", "Measured: refractive index 1.419 (hexagonal, at 589 nm, in the basal plane)."], "ground_state": {"method": "r²SCAN", "program": "dft", "energy_above_hull_meV_per_atom": 0, "magnetic_order": "none"}, "run_times": {"this_property": ["HSE06 single point (27 atoms, 9 k-points): 9 s on 16 vCPUs (AMD EPYC).", "HSE06 DFPT permittivity and Born charges with their ground state (27 atoms, 9 k-points, further k-points of its own for the field's response): 41 s on 16 vCPUs (AMD EPYC).", "Together these used 13 vCPU-minutes."]}}